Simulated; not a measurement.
{"formula": "V3Mo8", "space_group": "C2/m", "property": "electric field gradients and quadrupole couplings", "method": {"name": "r²SCAN", "program": "dft", "known_error": "In our tests on 74 crystals, 83 quadrupole couplings of various elements lay typically 10% from the measured ones, and within 25% four times in five, though small ones can be far off."}, "caution": "Some of these results are doubtful; see the notes after them.", "values": {"sites": null}, "structure": {"cell": {"a": 9.805, "b": 3.105, "c": 11.178, "beta": 105.15}, "sites": [["V", "2a", 0, 0, 0], ["V", "4i", 0.0902, 0, 0.6352], ["Mo", "4i", 0.1816, 0, 0.2734], ["Mo", "4i", 0.2731, 0, 0.909], ["Mo", "4i", 0.3646, 0, 0.5445], ["Mo", "4i", 0.4544, 0, 0.1821]], "relaxed_in": "r²SCAN", "starting_structure": "a calculated one from the Alexandria database"}, "ground_state": {"method": "r²SCAN", "program": "dft", "energy_above_hull_meV_per_atom": 3, "magnetic_order": "none"}, "notes_on_the_results": {"notes": ["The gradients are for atoms at rest. Vzz is the tensor's principal value of largest size, in 10²¹ V/m², and η its asymmetry. C_Q is the size of eQVzz/h, for ⁵¹V, which has spin 7/2 and Q = −52 mb (Stone, IAEA, INDC(NDS)-0833, 2021). A site's number counts its element's sites in the structure's order. None is given as a value, since a gradient at V didn't settle.", "At V1, Vzz = +0.32 at 37° to its shortest bond (to Mo) and η = 0.09, so ⁵¹V has C_Q = 0.408 MHz and its highest NQR line at 0.087 MHz. A coarser mesh of k-points changes it by 12%.", "The gradient at V2 didn't settle, since its Vzz of about +0.14 changes by 0.05 on a coarser mesh of k-points.", "By Löwdin's projections, V1's d orbitals hold 3.86 electrons, and dxy + dx²−y² − (dxz + dyz)/2 − dz² is +0.01, with z along the axis of Vzz. These counts move charge from anions to cations, so they compare only between sites with like neighbours, and to about 0.03 electron. A positive imbalance makes Vzz more positive, but uneven p orbitals, which aren't counted, often outweigh it.", "Vzz at other sites: Mo1 −0.33, Mo2 −0.33, Mo3 −0.30, Mo4 +0.68. Vzz at Mo1, Mo2 and Mo3 is unsure, since it changes much with the k-points.", "At another element's site that isn't called unsure, a coarser mesh of k-points may change the gradient by up to a quarter, or by 0.04 × 10²¹ V/m² where it is small."]}, "run_times": {"this_property": ["r²SCAN single point with electric field gradients, 2 runs (11 atoms): 11 s (576 k-points) and 17 s (1,152 k-points) on 16 vCPUs (AMD EPYC).", "r²SCAN single point (11 atoms, 576 k-points): 16 s on 16 vCPUs (AMD EPYC).", "Together these used 12 vCPU-minutes."]}}